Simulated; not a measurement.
{"formula": "NiPdCl6", "space_group": "P-31c", "property": "band gap", "method": {"name": "HSE06, without phonons or spin–orbit coupling", "program": "dft", "known_error": "In our tests on 44 magnetic insulators of 3d metals, HSE06 missed the measured gap, mostly an edge of absorption, by 0.7 eV on average, and was usually too wide."}, "notes": ["HSE06's band edges were sought on its k-mesh, at points where the ground state's bands lie at or near their edges, and where its own levels pointed to a narrower gap. So a place that symmetry doesn't fix is usually taken from those bands, and is only rough.", "Coordinates of k are in the reciprocal axes of the conventional cell.", "The remaining notes are on the crystal's structure and ground state.", "r²SCAN+U+rVV10 can choose the wrong magnetic order, or give one to a crystal that really has none."], "values": {"band_gap_eV": 2.44, "gap_type": "indirect", "valence_top_at": "near k = (0.33, 0.33, 0.44)", "conduction_bottom_at": "near k = (0.43, −0.22, 0.39)", "least_direct_gap_eV": 2.48, "least_direct_gap_at": "near k = (0.67, −0.33, 0.49)", "sizes_of_the_largest_moments_within_atomic_spheres_μB": {"Ni": 1.68}}, "structure": {"cell": {"a": 5.991, "c": 11.254}, "sites": [["Ni", "2a", 0, 0, 0.25], ["Pd", "2c", "1/3", "2/3", 0.25], ["Cl", "12i", 0.0218, 0.342, 0.1312]], "relaxed_in": "r²SCAN+U+rVV10 (U = 2.4 eV on Ni)", "starting_structure": "a guess, made by putting other elements into another crystal's structure, and relaxing or resizing it with learned potentials"}, "ground_state": {"method": "r²SCAN+U+rVV10", "program": "dft", "energy_above_hull_meV_per_atom": 0, "band_gap_eV": 1.5, "magnetic_order": "antiferromagnetic"}, "notes_on_the_results": {"notes": ["At their nearest, the two edges' k-points lie 0.26 Å⁻¹ apart.", "The remaining notes are on the crystal's structure and ground state.", "The crystal's relaxation began in space group C2/c with 16 atoms in the primitive cell, and ended within 0.03 Å of the higher symmetry of space group P-31c."]}, "run_times": {"this_property": ["HSE06 single point with band energies (16 atoms, 24 k-points, bands at 7 k-points, spin-polarised): 99 s on 16 vCPUs (AMD EPYC)."]}}